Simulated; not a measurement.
{"formula": "VFePt", "space_group": "Cmcm", "property": "relaxed structure and formation energy", "method": {"name": "r²SCAN", "program": "dft", "known_error": "On magnetic metals in our tests, it missed measured formation enthalpies by 0.08 eV per atom and volumes by 2% on average. Its competing phases and elements may have used any of our builds. Put on one zero, their energies agreed within 0.13 meV per atom in nine of ten, but about one magnetic run in fifty ended in another state."}, "notes": ["A learned potential took the relaxation's first steps, and DFT finished it. No distortion of lower symmetry was looked for, except any that an order of spins or orbitals brings, so the crystal may be unstable against one.", "The values with spin–orbit coupling rest on a further run, with no atom moved and the spins started along c. All the others leave it out.", "The hull is built from a list of measured and predicted phases of these elements, in the same method. Most of those were relaxed by a learned potential and then loosely by DFT, which in a few left the potential's cell as it was.", "In our tests the cohesive energies of 22 transition metals missed by 0.4 eV per atom on average, and a compound carries its elements' errors in proportion.", "The states at the Fermi level are averaged over about 0.1 eV.", "The formation energy is relative to bcc V, ferromagnetic bcc Fe and fcc Pt.", "Our list of phases has no other structure of this formula, so none was compared.", "r²SCAN puts the magnetic metals Cr, Fe and Co too low in energy beside many of their compounds, so one that has been made can seem unstable, most of all where that element is among its competing phases. In our tests, the formation energies of CoSb, Co₂P, Zr₂Co, HfCo₂, FeGe, FeSi and Cr₃Si lay about 0.1 to 0.2 eV per atom above measured ones, but those of Pt's alloys with Cr or Fe (CrPt₃, FePt, FePt₃ and Fe₃Pt) lay about as far below.", "r²SCAN can give a metal moments that are too large, or that the real one lacks, and can choose the wrong order.", "r²SCAN's large moments on V made several metals' volumes over 5% too large in our tests."], "structure": {"cell": {"a": 3.822, "b": 10.974, "c": 3.95}, "sites": [["V", "4c", 0, 0.0958, 0.25], ["Fe", "4c", 0, 0.7505, 0.25], ["Pt", "4c", 0, 0.4129, 0.25]], "relaxed_in": "r²SCAN", "before_relaxation": {"source": "a calculated one from the Alexandria database", "space_group": "Cmcm", "cell": {"a": 3.718, "b": 11.33, "c": 3.814}, "sites": [["V", "4c", 0, 0.1014, 0.25], ["Fe", "4c", 0, 0.7486, 0.25], ["Pt", "4c", 0, 0.4145, 0.25]]}}, "values": {"formation_energy_eV_per_atom": -0.376, "energy_above_hull_meV_per_atom": 83, "cohesive_energy_eV_per_atom": 5.38, "band_gap_eV": 0.0, "states_at_fermi_level_per_eV_per_atom": 0.61, "unenhanced_sommerfeld_coefficient_mJ_per_K2_per_mol_of_atoms": 1.44, "density_g_per_cm3": 12.1, "volume_Å3_per_atom": 13.81, "magnetic_order": "antiferromagnetic", "kind_of_order_is_decided_in_this_method": true, "net_moment_μB_per_formula_unit": 0.0, "formation_energy_with_spin_orbit_eV_per_atom": -0.372, "band_gap_with_spin_orbit_eV": 0.0, "states_at_fermi_level_with_spin_orbit_per_eV_per_atom": 0.63, "dimensions_of_bonding": 3, "is_polar": false, "nearest_neighbours_Å": {"V–Fe": 2.56, "Fe–Pt": 2.61}, "neighbours": {"V": "4 Fe (2 at 2.56 and 2 at 2.60 Å), 6 Pt (4 at 2.75 and 2 at 2.77 Å) and 2 V at 2.88 Å [cuboctahedron]", "Fe": "4 V (2 at 2.56 and 2 at 2.60 Å), 4 Pt (2 at 2.61 and 2 at 2.67 Å) and 4 Fe at 2.75 Å [cuboctahedron]", "Pt": "4 Fe (2 at 2.61 and 2 at 2.67 Å), 2 Pt at 2.75 Å and 6 V (4 at 2.75 and 2 at 2.77 Å) [cuboctahedron]"}, "lowest_mixture_of_other_formulas": [{"formula": "VPt", "space_group": "Pmma", "share_of_atoms": 0.622, "formation_energy_eV_per_atom": -0.678, "structure_is_from": "the Materials Project"}, {"formula": "Fe8Pt", "space_group": "R-3", "share_of_atoms": 0.2, "formation_energy_eV_per_atom": -0.118, "structure_is_from": "our own calculations"}, {"formula": "VFe7", "space_group": "I4/mmm", "share_of_atoms": 0.178, "formation_energy_eV_per_atom": -0.08, "structure_is_from": "our own calculations"}], "energy_above_that_mixture_meV_per_atom": 83}, "run_times": {"relaxation_and_ground_state": ["The learned potential PET-OMat, first guess at the structure, which DFT may not use (6 atoms): 11 s on 4 vCPUs (AMD EPYC).", "r²SCAN single point, 2 runs (6 atoms, spin-polarised): 23 s (120 k-points) and 2.5 min (540 k-points, light settings) on 4 vCPUs (AMD EPYC).", "r²SCAN relaxation, 5 runs (spin-polarised): from 10 s (6 atoms, 480 k-points, 2 steps) to 26 s (12 atoms, 240 k-points, 9 steps) on 16 vCPUs (AMD EPYC), summing to 97 s.", "r²SCAN single point, 12 runs (6 atoms): from 8 s (540 k-points, light settings) to 35 s (1,050 k-points, spin-polarised) on 4 vCPUs (AMD EPYC), summing to 3.8 min.", "r²SCAN single point, 18 runs (spin-polarised): from 10 s (12 atoms, 270 k-points, light settings) to 27 s (12 atoms, 288 k-points, light settings) on 16 vCPUs (AMD EPYC), summing to 4.8 min.", "r²SCAN single point with band energies (12 atoms, 640 k-points, bands at 255 k-points, spin-polarised): 29 s on 16 vCPUs (AMD EPYC).", "r²SCAN single point with density of states (12 atoms, 120 k-points, 960-point k-mesh for the density of states, spin-polarised): 17 s on 16 vCPUs (AMD EPYC).", "r²SCAN+SOC single point with density of states (12 atoms, 120 k-points, 960-point k-mesh for the density of states): 59 s on 16 vCPUs (AMD EPYC).", "Together these used 2.6 vCPU-hours."]}}